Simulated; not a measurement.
{"formula": "HfTi2InB", "space_group": "P4/mmm", "property": "relaxed structure and formation energy", "method": {"name": "r²SCAN", "program": "dft", "known_error": "On alloys and other crystals with few anions or none in our tests, it missed measured formation enthalpies by 0.05 eV per atom and volumes by 1.5% on average. Its competing phases and elements may have used any of our builds. Put on one zero, their energies agreed within 0.13 meV per atom in nine of ten, but about one magnetic run in fifty ended in another state."}, "notes": ["A learned potential took the relaxation's first steps, and DFT finished it. No distortion of lower symmetry was looked for, except any that an order of spins or orbitals brings, so the crystal may be unstable against one.", "The values with spin–orbit coupling rest on a further run, with no atom moved and the spins started along c. All the others leave it out.", "The hull is built from a list of measured and predicted phases of these elements, in the same method. Most of those were relaxed by a learned potential and then loosely by DFT, which in a few left the potential's cell as it was.", "In our tests the cohesive energies of 22 transition metals missed by 0.4 eV per atom on average, and a compound carries its elements' errors in proportion.", "Our list of phases has no other structure of this formula, so none was compared."], "caution": "Some of these results are doubtful; see the notes after them.", "values": {"formation_energy_eV_per_atom": -0.456, "energy_above_hull_meV_per_atom": 35, "cohesive_energy_eV_per_atom": 5.32, "band_gap_eV": 0.0, "states_at_fermi_level_per_eV_per_atom": 0.27, "unenhanced_sommerfeld_coefficient_mJ_per_K2_per_mol_of_atoms": 0.64, "density_g_per_cm3": 7.71, "volume_Å3_per_atom": 17.23, "magnetic_order": "antiferromagnetic", "kind_of_order_is_decided_in_this_method": true, "net_moment_μB_per_formula_unit": 0.0, "formation_energy_with_spin_orbit_eV_per_atom": -0.458, "band_gap_with_spin_orbit_eV": 0.0, "states_at_fermi_level_with_spin_orbit_per_eV_per_atom": 0.28, "dimensions_of_bonding": 3, "is_polar": false, "nearest_neighbours_Å": {"Ti–B": 2.18, "Hf–B": 2.27, "Hf–In": 3.08}, "neighbours": {"Hf": "2 B at 2.27 Å (180° apart), 4 In at 3.08 Å and 8 Ti at 3.15 Å", "Ti": "2 B at 2.18 Å (180° apart), 4 Ti at 3.08 Å, 4 Hf at 3.15 Å and 4 In at 3.15 Å", "In": "4 Hf at 3.08 Å and 8 Ti at 3.15 Å [cuboctahedron]", "B": "4 Ti at 2.18 Å and 2 Hf at 2.27 Å [BTi₄Hf₂ octahedron]"}, "lowest_mixture_of_other_formulas": [{"formula": "TiB", "space_group": "Pnma", "share_of_atoms": 0.4, "formation_energy_eV_per_atom": -0.893, "structure_is_from": "the Materials Project"}, {"formula": "Hf2In", "space_group": "I4/mmm", "share_of_atoms": 0.3, "formation_energy_eV_per_atom": -0.22, "structure_is_by_analogy": true}, {"formula": "Ti2In", "space_group": "I4/mmm", "share_of_atoms": 0.3, "formation_energy_eV_per_atom": -0.227, "structure_is_from": "OQMD"}], "energy_above_that_mixture_meV_per_atom": 35}, "structure": {"cell": {"a": 4.356, "c": 4.54}, "sites": [["Hf", "1a", 0, 0, 0], ["Ti", "2e", 0, 0.5, 0.5], ["In", "1c", 0.5, 0.5, 0], ["B", "1b", 0, 0, 0.5]], "relaxed_in": "r²SCAN", "before_relaxation": {"source": "a calculated one from the Alexandria database", "space_group": "P4/mmm", "cell": {"a": 4.371, "c": 4.555}, "sites": [["Hf", "1a", 0, 0, 0], ["Ti", "2e", 0, 0.5, 0.5], ["In", "1c", 0.5, 0.5, 0], ["B", "1b", 0, 0, 0.5]]}}, "notes_on_the_results": {"notes": ["The states at the Fermi level are averaged over about 0.1 eV. Its bands overlap so little that this average may be what gives it most of them, so they and the Sommerfeld coefficient are only rough.", "The formation energy is relative to hcp Hf, ω-Ti (lower in r²SCAN than its usual form), tetragonal In and α-rhombohedral B.", "Only some starts reach its moments, and DFT often gives such a metal moments that the real one lacks, so this one's may not be real.", "In its magnetic order, a distortion strains the crystal by up to 0.3%, which is averaged out in the structure that is given.", "It has no gap, as the valence and conduction bands overlap, by at least 0.11 eV.", "With spin–orbit coupling it has no gap, as the valence and conduction bands overlap by at least 0.10 eV. Without it there is none, as they overlap by at least 0.11 eV. The two overlaps come from different k-points, so a change in them needn't all be the coupling's."]}, "run_times": {"relaxation_and_ground_state": ["The learned potential PET-MAD, first guess at the structure, which DFT may not use (5 atoms): 13 s on 4 vCPUs (AMD EPYC).", "r²SCAN single point, 14 runs: from 6 s (5 atoms, 360 k-points, light settings) to 40 s (10 atoms, 180 k-points, spin-polarised, light settings) on 4 vCPUs, summing to 3.6 min.", "r²SCAN relaxation (5 atoms, 432 k-points, 5 steps): 11 s on 4 vCPUs (AMD EPYC).", "r²SCAN relaxation, 3 runs (10 atoms, spin-polarised): from 11 s (6×6×6 k-mesh, 4 steps) to 21 s (8×8×8 k-mesh, 3 steps) on 16 vCPUs (AMD EPYC), summing to 48 s.", "r²SCAN single point with band energies, 4 runs (10 atoms, 8×8×8 k-mesh, spin-polarised): from 12 s (bands at 15 k-points) to 39 s (bands at 679 k-points) on 16 vCPUs (AMD EPYC), summing to 87 s.", "r²SCAN single point with density of states (10 atoms, 5×5×5 k-mesh, 10×10×10 k-mesh for the density of states, spin-polarised): 24 s on 16 vCPUs (Intel Xeon).", "r²SCAN+SOC single point with density of states (10 atoms, 5×5×5 k-mesh, 10×10×10 k-mesh for the density of states): 1.9 min on 16 vCPUs (AMD EPYC).", "r²SCAN+SOC single point with band energies (10 atoms, 5×5×5 k-mesh, bands at 13 k-points): 18 s on 16 vCPUs (AMD EPYC).", "Together these used 94 vCPU-minutes."]}}